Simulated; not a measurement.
{"formula": "Sr2Mg3Zn6", "space_group": "Cmmm", "property": "Bader charges", "method": {"name": "r²SCAN, with Bader's analysis of the density", "program": "our DFT code", "known_error": "In our tests on over 100 crystals, our DFT code's and VASP's mean charges of an element differed by 0.01 e in the median, and by about 0.3 e at most, in perchlorates, where our DFT code's match a calculation with all the electrons."}, "notes": ["Sites are numbered by element in the order of the structure's list, and are given only where an element's atoms differ by 0.05 e or more.", "A Bader charge is not an oxidation state: in a salt it's usually smaller, and in an alloy it also counts how the atoms share the space.", "Our own script averages the atoms' charges, and gives any maximum of the density on a bond between two like atoms of a non-metal or metalloid to those atoms.", "Electrons between the atoms, as in an electride, count as an atom's unless the density has a maximum there."], "structure": {"cell": {"a": 9.782, "b": 11.861, "c": 4.467}, "sites": [["Sr", "4i", 0, 0.2113, 0], ["Mg", "2c", 0.5, 0, 0.5], ["Mg", "4g", 0.2925, 0, 0], ["Zn", "4h", 0.1212, 0, 0.5], ["Zn", "8q", 0.2123, 0.3461, 0.5]], "relaxed_in": "r²SCAN", "starting_structure": "a calculated one from the Alexandria database"}, "values": {"mean_charges_e": {"Sr": 1.41, "Mg": 1.22, "Zn": -1.08}, "charges_of_unlike_sites_e": {"Mg1": 1.19, "Mg2": 1.24, "Zn1": -0.81, "Zn2": -1.21}, "mean_basin_volumes_Å3": {"Sr": 22.0, "Mg": 10.8, "Zn": 30.5}}, "ground_state": {"method": "r²SCAN", "program": "our DFT code", "energy_above_hull_meV_per_atom": 75, "magnetic_order": "none"}, "run_times": {"this_property": ["Our DFT code, r²SCAN single point with Bader charges (11 atoms, 350 k-points): 22 s on 4 vCPUs (AMD EPYC)."]}}